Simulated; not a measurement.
{"material": "amorphous Si₆₅Y₂₄Al₁₁ oxide", "nominal_atomic_percent": {"Al": 3.89, "O": 64.6, "Si": 23.01, "Y": 8.5}, "how_its_cells_were_made": "The learned potential PET-MAD-S 1.6 cooled 6 melts of about 98 atoms (starting temperature 3800 to 4200 K) at 84 to 91 K/ps, with its pressure corrected to DFT's, to 45% of their starting temperature, and then to 300 K in a few ps. VASP, in r²SCAN+rVV10 without spin, then relaxed each glass's atoms and volume at 0 K. Springs kept the hot anions from pairing. So fast a quench leaves more disorder than a real glass has, and the composition may really crystallise or unmix.", "cell": "Number 1 of 6. One cell's values scatter about the glass's.", "atoms_in_the_cell": {"Al": 4, "O": 64, "Si": 23, "Y": 8}, "structure": {"method": "A learned potential's quench, last relaxed in r²SCAN+rVV10 by our DFT code.", "cubic_cell_side_angstrom": 11.173, "positions_angstrom": {"Al": [[5.93, 0.61, 6.79], [7.56, 0.48, 0.5], [6.63, 3.08, 2.48], [10.31, 8.71, 6.1]], "O": [[3.36, 5.26, 7.24], [0.08, 2.01, 0.98], [10.21, 0.77, 6.79], [9.32, 7.85, 3.96], [4.41, 8.18, 10.78], [2.51, 1.81, 2.01], [3.53, 1.09, 4.55], [5.38, 1.16, 8.33], [5.09, 2.62, 3.21], [4.48, 8.07, 5.4], [2.87, 10.35, 6.36], [5.34, 5.9, 4.11], [10.31, 10.91, 2.19], [6.11, 5.81, 10.53], [10.71, 5.93, 0.2], [0.43, 10.86, 11.03], [2.01, 6.34, 0.83], [1.21, 1.26, 7.76], [1.0, 0.42, 5.22], [3.53, 7.73, 2.97], [3.75, 3.72, 5.19], [10.28, 2.86, 3.92], [2.11, 9.33, 1.3], [4.66, 9.98, 8.86], [8.91, 3.08, 6.14], [0.98, 3.96, 2.5], [9.18, 0.78, 0.02], [8.59, 6.69, 1.57], [10.51, 5.5, 3.95], [10.52, 4.49, 8.45], [8.57, 5.0, 10.56], [5.66, 10.42, 5.75], [6.68, 4.64, 1.74], [4.05, 0.77, 10.66], [2.47, 9.92, 3.84], [5.65, 2.09, 5.77], [8.61, 0.93, 4.61], [3.59, 7.67, 8.28], [2.79, 6.21, 4.94], [0.36, 9.67, 6.99], [2.03, 3.7, 0.2], [7.51, 10.29, 1.64], [9.13, 9.9, 5.62], [9.47, 7.56, 7.11], [0.35, 7.81, 5.11], [7.64, 3.36, 3.91], [1.24, 4.2, 5.95], [7.62, 5.9, 5.98], [9.56, 4.24, 1.83], [6.89, 4.16, 8.55], [0.34, 8.21, 11.01], [6.68, 1.77, 1.34], [6.75, 8.58, 4.11], [7.86, 6.57, 8.65], [1.29, 6.78, 8.01], [6.81, 8.25, 6.78], [7.64, 0.54, 7.07], [2.26, 9.4, 9.77], [5.93, 7.04, 1.7], [4.22, 4.99, 0.93], [0.29, 7.41, 2.42], [6.41, 10.93, 10.53], [2.98, 5.49, 9.78], [4.47, 10.08, 2.09]], "Si": [[5.96, 8.88, 5.5], [3.76, 8.81, 9.49], [7.88, 7.08, 7.06], [5.7, 5.65, 0.92], [8.86, 2.57, 4.61], [4.13, 6.89, 4.24], [10.67, 4.15, 3.04], [2.52, 11.09, 4.98], [3.15, 9.25, 2.53], [2.69, 4.78, 5.81], [0.57, 7.0, 0.9], [4.47, 2.39, 4.68], [10.56, 0.54, 0.81], [5.1, 0.22, 9.59], [2.77, 6.22, 8.39], [8.84, 0.24, 6.13], [2.81, 5.11, 0.16], [1.32, 9.55, 11.07], [9.22, 5.46, 0.81], [0.6, 0.14, 6.82], [10.74, 7.1, 3.84], [1.43, 2.78, 1.41], [7.3, 5.3, 9.57]], "Y": [[10.46, 6.37, 8.96], [7.37, 6.51, 3.45], [2.26, 8.33, 6.37], [8.78, 9.98, 3.29], [4.4, 1.08, 1.53], [6.9, 3.89, 6.5], [11.1, 2.99, 7.15], [5.95, 8.99, 0.84]]}}, "density": {"method": "The volume that VASP's r²SCAN+rVV10 gave after the learned potential's quench.", "known_error": "It was 4% from the measured density (root mean square) in 45 oxide glasses and dense films.", "g_per_cm3": 2.96}, "thermal_conductivity": {"method": "Calculated by the harmonic theory of Allen and Feldman, in r²SCAN+rVV10 without spin, by our plane-wave PAW DFT code. That relaxed the cell's atoms again at its volume, to 0.003 eV/Å, and found its force constants by perturbation theory, at 500 eV and Γ. They were interpolated to 4×4×4 wavevectors, with the long-ranged forces of the Born charges. A mode's diffusivity sums its couplings to the others by the heat flux, and we gave that sum's delta function a Gaussian's standard deviation of 1.4 meV, which is four spacings of the lower half of the modes. The modes have Bose–Einstein statistics, and the structure is frozen at every temperature. Anharmonicity, the long free paths of sound waves, any electrons' heat and a film's interfaces are left out.", "known_error": "It usually reads low, and it failed its check on films. For about 55 bulk oxide glasses at room temperature, it gave a median 0.8 of the measured value, and 0.65 to 1.1 for eight in ten. About a quarter of those were measured as diffusivities, which we multiplied by our own heat capacities. For 19 oxide and nitride films the median was 0.8 too, but that range was 0.5 to 1.6, and it predicted the changes between one laboratory's films no better than assuming none. In–Zn and In–Ga–Zn oxides read 0.45 to 0.75, and no oxide of Hf or Zr could be checked. Other temperatures are nearly unchecked, and the cold values can be much lower still, as Si₃N₄'s was at 100 K.", "cautions": ["Some of these results are doubtful; see the notes after them."], "at_300_k_w_per_m_k": 0.801, "along_x_y_and_z_at_300_k_w_per_m_k": [0.804, 0.896, 0.702], "by_temperature_w_per_m_k": {"100 K": 0.417, "150 K": 0.565, "200 K": 0.669, "250 K": 0.744, "300 K": 0.801, "400 K": 0.877, "500 K": 0.924, "600 K": 0.954}, "notes_on_the_results": {"cautions": ["In this cell, some interpolated modes away from Γ are imaginary, and are left out."]}}, "dielectric_response": {"method": "Perturbation theory in r²SCAN+rVV10 by our DFT code, on a shifted 2×2×2 mesh, with the ions' part from the harmonic modes at Γ. One soft mode can dominate that part in a cell.", "known_error": "These weren't themselves checked against measurements. In 356 oxide cells both constants were a median 2% above those of a method in VASP, whose static constant erred by about 25% against measured oxides. That one was 1.6 to 1.8 times too high for five of nine films with much La or Zr, and only 0.4 to 0.6 of the four highest measured constants, those of Nb₂O₅, SrTa₂O₆, LaLuO₃ and a bismuth borate.", "electronic_dielectric_constant": 2.55, "static_dielectric_constant": 7.31, "mean_born_charges_e": {"Al": 2.68, "O": -1.76, "Si": 3.22, "Y": 3.48}}, "run_times": ["r²SCAN+rVV10 relaxation, perturbation theory with a field and Allen–Feldman sums in our DFT code (99 atoms): 478 s on 16 vCPUs (AMD EPYC)."]}